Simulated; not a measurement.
{"material": "amorphous Hf₅₂Ta₄₈ oxide", "nominal_atomic_percent": {"Hf": 16.05, "O": 69.14, "Ta": 14.81}, "how_its_cells_were_made": "The learned potential PET-MAD-S 1.6 cooled 6 melts of about 99 atoms (starting temperature 4400 to 4500 K) at 96 to 99 K/ps, with its pressure corrected to DFT's, to 45% of their starting temperature, and then to 300 K in a few ps. VASP, in r²SCAN+rVV10 without spin, then relaxed each glass's atoms and volume at 0 K. Springs kept the hot anions from pairing. So fast a quench leaves more disorder than a real glass has, and the composition may really crystallise or unmix.", "cell": "Number 5 of 6. One cell's values scatter about the glass's.", "atoms_in_the_cell": {"Hf": 16, "O": 72, "Ta": 16}, "structure": {"method": "A learned potential's quench, last relaxed in r²SCAN+rVV10 by our DFT code.", "cubic_cell_side_angstrom": 10.987, "positions_angstrom": {"Hf": [[6.17, 7.24, 0.13], [2.74, 9.17, 10.83], [6.51, 1.65, 7.98], [6.99, 10.77, 5.36], [4.3, 7.85, 8.19], [2.23, 8.27, 5.53], [5.28, 3.52, 0.77], [2.28, 0.91, 1.91], [10.74, 7.95, 8.6], [7.75, 9.45, 8.27], [7.86, 7.03, 6.45], [2.95, 2.05, 9.94], [3.28, 5.85, 10.64], [3.92, 6.92, 2.62], [0.74, 6.45, 2.43], [0.22, 0.19, 9.39]], "O": [[8.21, 0.7, 6.77], [8.76, 7.67, 8.19], [5.19, 0.01, 4.32], [10.0, 7.67, 10.63], [6.22, 8.0, 7.76], [3.18, 1.26, 3.63], [0.5, 2.17, 10.16], [5.01, 6.53, 9.56], [3.66, 2.09, 0.93], [6.59, 3.13, 10.36], [10.26, 1.24, 4.87], [4.05, 7.76, 0.61], [5.71, 2.55, 2.92], [7.79, 9.13, 6.23], [2.2, 0.48, 8.52], [0.4, 10.65, 2.29], [0.96, 2.35, 2.47], [7.36, 4.08, 1.7], [5.05, 5.51, 1.06], [6.37, 5.69, 6.16], [9.34, 3.11, 3.04], [9.78, 3.65, 5.57], [10.16, 7.82, 2.43], [9.34, 4.15, 10.22], [2.05, 0.27, 10.92], [5.82, 10.76, 7.26], [1.45, 4.91, 10.45], [2.61, 7.41, 9.48], [6.92, 9.48, 3.74], [2.04, 3.16, 8.45], [8.12, 1.42, 1.07], [3.54, 10.17, 1.7], [10.9, 0.96, 7.53], [1.33, 2.64, 5.31], [4.61, 1.4, 8.97], [10.59, 3.45, 7.8], [1.33, 8.27, 1.19], [10.9, 5.81, 8.5], [3.78, 7.01, 6.3], [7.11, 8.9, 10.33], [8.37, 2.57, 8.26], [8.62, 9.46, 1.49], [4.79, 5.72, 3.84], [9.37, 9.42, 4.14], [4.06, 9.61, 9.24], [7.88, 6.94, 4.34], [3.47, 9.44, 6.69], [8.48, 5.19, 7.52], [10.31, 5.32, 1.43], [6.15, 10.7, 1.3], [7.9, 6.83, 1.45], [0.46, 4.94, 3.76], [0.84, 9.29, 9.91], [3.91, 3.91, 10.29], [1.24, 9.91, 4.9], [1.39, 4.97, 6.34], [4.04, 8.6, 3.81], [2.49, 5.86, 1.6], [1.02, 8.02, 7.03], [7.41, 0.28, 9.42], [7.43, 5.77, 10.24], [3.87, 3.67, 4.98], [3.85, 4.59, 7.24], [6.11, 1.88, 5.82], [6.12, 3.66, 7.91], [2.05, 7.11, 3.85], [3.56, 1.52, 6.4], [7.83, 0.97, 3.92], [5.95, 8.04, 2.13], [9.82, 9.85, 8.47], [9.85, 10.7, 10.89], [9.86, 6.72, 5.92]], "Ta": [[10.76, 10.58, 4.05], [2.51, 3.39, 6.64], [5.12, 9.78, 2.79], [3.8, 0.03, 7.66], [9.66, 2.0, 6.74], [10.51, 8.98, 0.78], [4.66, 1.97, 4.52], [8.61, 5.19, 0.8], [0.18, 3.95, 9.58], [7.71, 10.68, 0.25], [7.55, 4.26, 8.89], [0.11, 3.15, 3.91], [4.66, 5.43, 5.7], [10.52, 5.19, 6.68], [7.75, 2.29, 2.65], [8.12, 8.14, 3.01]]}}, "density": {"method": "The volume that VASP's r²SCAN+rVV10 gave after the learned potential's quench.", "known_error": "It was 4% from the measured density (root mean square) in 45 oxide glasses and dense films.", "g_per_cm3": 8.64}, "thermal_conductivity": {"method": "Calculated by the harmonic theory of Allen and Feldman, in r²SCAN+rVV10 without spin, by our plane-wave PAW DFT code. That relaxed the cell's atoms again at its volume, to 0.003 eV/Å, and found its force constants by perturbation theory, at 500 eV and Γ. They were interpolated to 4×4×4 wavevectors, with the long-ranged forces of the Born charges. A mode's diffusivity sums its couplings to the others by the heat flux, and we gave that sum's delta function a Gaussian's standard deviation of 1.1 meV, which is four spacings of the lower half of the modes. The modes have Bose–Einstein statistics, and the structure is frozen at every temperature. Anharmonicity, the long free paths of sound waves, any electrons' heat and a film's interfaces are left out.", "known_error": "It usually reads low, and it failed its check on films. For about 55 bulk oxide glasses at room temperature, it gave a median 0.8 of the measured value, and 0.65 to 1.1 for eight in ten. About a quarter of those were measured as diffusivities, which we multiplied by our own heat capacities. For 19 oxide and nitride films the median was 0.8 too, but that range was 0.5 to 1.6, and it predicted the changes between one laboratory's films no better than assuming none. In–Zn and In–Ga–Zn oxides read 0.45 to 0.75, and no oxide of Hf or Zr could be checked. Other temperatures are nearly unchecked, and the cold values can be much lower still, as Si₃N₄'s was at 100 K.", "at_300_k_w_per_m_k": 0.792, "along_x_y_and_z_at_300_k_w_per_m_k": [0.8, 0.796, 0.78], "by_temperature_w_per_m_k": {"100 K": 0.388, "150 K": 0.535, "200 K": 0.646, "250 K": 0.73, "300 K": 0.792, "400 K": 0.872, "500 K": 0.919, "600 K": 0.947}}, "dielectric_response": {"method": "Perturbation theory in r²SCAN+rVV10 by our DFT code, on a shifted 2×2×2 mesh, with the ions' part from the harmonic modes at Γ. One soft mode can dominate that part in a cell.", "known_error": "These weren't themselves checked against measurements. In 356 oxide cells both constants were a median 2% above those of a method in VASP, whose static constant erred by about 25% against measured oxides. That one was 1.6 to 1.8 times too high for five of nine films with much La or Zr, and only 0.4 to 0.6 of the four highest measured constants, those of Nb₂O₅, SrTa₂O₆, LaLuO₃ and a bismuth borate.", "electronic_dielectric_constant": 4.43, "static_dielectric_constant": 18.8, "mean_born_charges_e": {"Hf": 5.26, "O": -2.48, "Ta": 5.9}}, "run_times": ["r²SCAN+rVV10 relaxation, perturbation theory with a field and Allen–Feldman sums in our DFT code (104 atoms): 782 s on 16 vCPUs (AMD EPYC)."]}